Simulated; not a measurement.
{"formula": "PtAlSi", "space_group": "F-43m", "property": "orbital make-up of the electronic states", "method": {"name": "r²SCAN, with Löwdin's projections of the states", "program": "our DFT code", "known_error": "In our tests on 61 crystals, our DFT code and VASP agreed within 0.05 eV on a centre and 1 point on a share nine times in ten, but another choice of orbitals often changes a share by 10 to 60% of itself, and typically moves a centre by 0.1 eV, or by 0.3 for an early metal's d and 0.7 for a metal's p."}, "notes": ["Our DFT code projects the states on free atoms' orbitals, made orthogonal by Löwdin's method, and our own script averages over energy, so counts and shares are approximate.", "A shell's centre is the mean energy of the middle 80% of its filled states, over all its element's atoms, and its marks are the means around their 10% and 90% points. Its count includes its share of the bonds, so a formally empty shell has one too.", "Energies are from the Fermi level, and states are counted down to −12 eV, or −17 for Al 3p and Si 3p. A shell may have gaps between its marks, so its centre is a mean and needn't be a level. Weight in a distant band can pull a mark far out, and the centre too.", "Densities of states are of both spins, and are converged to about 5%, except beside narrow peaks and in dips. Those at the Fermi level are averaged over about 0.1 eV, so beside a steep edge they take in its tail.", "The rest of the states lies in shells that aren't named, such as most elements' outer s, or in no orbital, as between the atoms. Most metals' empty p shells aren't projected on, so their neighbours' counts and shares take in part of that weight.", "These states are calculated without spin–orbit coupling, which would split Pt 5d."], "structure": {"cell": {"a": 5.799}, "sites": [["Pt", "4a", 0, 0, 0], ["Al", "4c", 0.25, 0.25, 0.25], ["Si", "4d", 0.75, 0.75, 0.75]], "relaxed_in": "r²SCAN", "starting_structure": "a calculated one from the Alexandria database"}, "values": {"filled_shells": {"Pt 5d": {"electrons_per_atom": 9.0, "centre_eV": -4.76, "lower_mark_eV": -6.7, "upper_mark_eV": -2.7}, "Al 3p": {"electrons_per_atom": 2.0, "centre_eV": -4.57, "lower_mark_eV": -10.0, "upper_mark_eV": -0.7}, "Si 3p": {"electrons_per_atom": 2.8, "centre_eV": -4.07, "lower_mark_eV": -7.5, "upper_mark_eV": -0.6}}, "states_at_the_fermi_level_per_eV_per_atom": 0.3, "mean_states_per_eV_per_atom_in_ranges_from_the_fermi_level": {"−1.5 to 0 eV": 0.41, "−0.3 to 0 eV": 0.36, "0 to 0.3 eV": 0.26, "0 to 1.5 eV": 0.18}, "shares_at_the_fermi_level_percent": {"Si 3p": 42, "Al 3p": 24, "Pt 5d": 16, "the rest": 17}, "states_at_the_fermi_level_per_eV_per_atom_of_its_element": {"Pt 5d": 0.15, "Al 3p": 0.22, "Si 3p": 0.38}}, "ground_state": {"method": "r²SCAN", "program": "our DFT code", "energy_above_hull_meV_per_atom": 0, "magnetic_order": "none"}, "notes_on_the_results": {"notes": ["Within 1.5 eV of the Fermi level the density of states, per eV and atom and averaged over about 0.1 eV, is highest (0.46) at −1.45 eV. Within 1.5 eV of the Fermi level it is lowest (0.096) at the upper end of that range."]}, "run_times": {"this_property": ["Our DFT code, r²SCAN single point with density of states (3 atoms, 11×11×11 k-mesh, 20×20×20 k-mesh for the density of states): 10 s on 4 vCPUs (AMD EPYC)."]}}